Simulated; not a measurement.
{"formula": "Sr2InSbS5", "space_group": "Cmc2_1", "property": "orbital make-up of the electronic states", "method": {"name": "r²SCAN+rVV10, with Löwdin's projections of the states", "program": "our DFT code", "known_error": "In our tests on 61 crystals, our DFT code and VASP agreed within 0.05 eV on a centre and 1 point on a share nine times in ten, but another choice of orbitals often changes a share by 10 to 60% of itself, and typically moves a centre by 0.1 eV, or by 0.3 for an early metal's d and 0.7 for a metal's p."}, "notes": ["Our DFT code projects the states on free atoms' orbitals, made orthogonal by Löwdin's method, and our own script averages over energy, so counts and shares are approximate.", "A shell's centre is the mean energy of the middle 80% of its filled states, over all its element's atoms, and its marks are the means around their 10% and 90% points. Its count includes its share of the bonds, so a formally empty shell has one too.", "Energies are from the valence-band top, and states are counted down to −17 eV. A shell may have gaps between its marks, so its centre is a mean and needn't be a level. Weight in a distant band can pull a mark far out, and the centre too.", "The shares of the highest filled and the lowest empty state are means over any states that are degenerate with them. Those within 0.3 eV can differ, since a flatter band nearby can outweigh that state.", "The rest of the states lies in shells that aren't named, such as most elements' outer s, or in no orbital, as between the atoms. Most metals' empty p shells aren't projected on, so their neighbours' counts and shares take in part of that weight.", "The empty d shell of Sr is projected on for the shares, and not for the counts.", "The d shell of Sr is wide enough to take in part of the neighbours' states, so its weight in the filled states can be too high.", "These states are calculated without spin–orbit coupling, which would split In 5p and Sb 5p.", "The remaining notes are on the crystal's structure and ground state.", "The gap in r²SCAN+rVV10 is typically 20 to 30% too narrow, by our tests."], "values": {"filled_shells": {"In 5s": {"electrons_per_atom": 1.0, "centre_eV": -6.96, "lower_mark_eV": -13.2, "upper_mark_eV": -4.1}, "In 5p": {"electrons_per_atom": 1.6, "centre_eV": null, "lower_mark_eV": null, "upper_mark_eV": -2.1}, "Sb 5s": {"electrons_per_atom": 1.9, "centre_eV": -8.0, "lower_mark_eV": -13.4, "upper_mark_eV": -0.6}, "Sb 5p": {"electrons_per_atom": 2.3, "centre_eV": null, "lower_mark_eV": null, "upper_mark_eV": -2.4}, "S 3p": {"electrons_per_atom": 4.9, "centre_eV": -2.61, "lower_mark_eV": -4.8, "upper_mark_eV": -1.3}}, "shares_within_0.3_eV_of_the_valence_band_top_percent": {"S 3p": 70, "Sb 5s": 18, "Sb 5p": 4, "Sr 4d": 3, "In 5p": 1, "the rest": 3}, "shares_within_0.3_eV_of_the_conduction_band_bottom_percent": {"Sb 5p": 43, "S 3p": 20, "In 5s": 8, "Sr 4d": 7, "In 5p": 3, "the rest": 19}, "shares_of_the_highest_filled_state_percent": {"S 3p": 72, "Sb 5s": 19, "Sb 5p": 4, "Sr 4d": 3, "In 5p": 1, "the rest": 2}, "shares_of_the_lowest_empty_state_percent": {"In 5s": 42, "S 3p": 19, "In 5p": 8, "Sb 5p": 7, "Sr 4d": 3, "the rest": 22}}, "structure": {"cell": {"a": 4.04, "b": 17.689, "c": 12.366}, "sites": [["Sr", "4a", 0, 0.1104, 0], ["Sr", "4a", 0, 0.1297, 0.377], ["In", "4a", 0, 0.4433, 0.2373], ["Sb", "4a", 0, 0.2195, 0.6628], ["S", "4a", 0, 0.0429, 0.624], ["S", "4a", 0, 0.2806, 0.0179], ["S", "4a", 0, 0.3125, 0.323], ["S", "4a", 0, 0.3585, 0.6849], ["S", "4a", 0, 0.4942, 0.9111]], "relaxed_in": "r²SCAN+rVV10", "starting_structure": "a calculated one from the Alexandria database"}, "ground_state": {"method": "r²SCAN+rVV10", "program": "our DFT code", "energy_above_hull_meV_per_atom": 14, "magnetic_order": "none"}, "notes_on_the_results": {"notes": ["Part of In 5p lies far down, among the s bands, which pull its lower mark down to −12.8 eV, and can pull its centre too, which comes out at −6.46 eV, so neither is given as a value.", "Part of Sb 5p lies far down, among the s bands, which pull its lower mark down to −12.5 eV, and can pull its centre too, which comes out at −4.91 eV, so neither is given as a value."]}, "run_times": {"this_property": ["Our DFT code, r²SCAN+rVV10 single point with density of states, 2 runs (18 atoms, 147 k-points, 980-point k-mesh for the density of states): 1.8 to 2.1 min each on 16 vCPUs (AMD EPYC).", "Of these, the runs added for the analysis of the shells (methods run: r²SCAN+rVV10) used 29 vCPU-minutes.", "Of these, the runs added for the analysis of the band edges (methods run: r²SCAN+rVV10) used 34 vCPU-minutes.", "A calculation may also rest on runs that weren't added for it."]}}